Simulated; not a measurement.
{"formula": "Ba3CrN4", "space_group": "Pbca", "property": "refractive index and optical absorption", "method": {"name": "r²SCAN by independent particles, moved to HSE06's gap, without excitons, local fields, phonons or spin–orbit coupling", "program": "dft", "known_error": "In our tests on 54 crystals with direct gaps over 1.2 eV, it missed the refractive index measured below the gap by 3% on average, while Abbe numbers were about a quarter too high, and absorption near the edge was often only half the measured."}, "notes": ["The onsets share the error of HSE06's gap. In our tests on eight compounds of Cr, Fe, Co or Ni without moments, HSE06's gap was always wider than the measured one, by 0.5 to 2.3 eV, about as much as it lay above plain r²SCAN's.", "The remaining notes are on the crystal's structure and ground state.", "The gap in r²SCAN is typically 20 to 30% too narrow, by our tests."], "caution": "The crystal's structure or ground state is in some doubt; see the notes after the results.", "values": {"refractive_index_at_long_wavelengths": 2.47, "electronic_permittivity": 6.08, "refractive_index_at_589_nm": 2.73, "refractive_index_at_589_nm_by_polarisation": {"along a": 2.72, "along b": 2.72, "along c": 2.76}, "birefringence_at_long_wavelengths": 0.046, "birefringence_at_589_nm": 0.044, "abbe_number": null, "onset_of_direct_absorption_at_1_per_μm_eV": 2.4, "onset_above_band_gap_eV": 0.1, "onset_of_direct_absorption_at_10_per_μm_eV": 2.69, "direct_absorption_at_589_nm_per_μm": 0, "efficiency_of_an_ideal_solar_cell_0.5_μm_thick_by_direct_absorption_percent": 14.0}, "structure": {"cell": {"a": 10.211, "b": 11.785, "c": 10.571}, "sites": [["Ba", "8c", 0.0321, 0.1065, 0.128], ["Ba", "8c", 0.1217, 0.6446, 0.0283], ["Ba", "8c", 0.1983, 0.1182, 0.7265], ["Cr", "8c", 0.2007, 0.113, 0.405], ["N", "8c", 0.0812, 0.0182, 0.3517], ["N", "8c", 0.1279, 0.2179, 0.4942], ["N", "8c", 0.1919, 0.5398, 0.5036], ["N", "8c", 0.2132, 0.6702, 0.2773]], "relaxed_in": "r²SCAN", "starting_structure": "a guess, made by putting other elements into another crystal's structure, and relaxing or resizing it with learned potentials"}, "ground_state": {"method": "r²SCAN", "program": "dft", "energy_above_hull_meV_per_atom": 0, "magnetic_order": "none"}, "notes_on_the_results": {"notes": ["Every transition is moved up by 0.64 eV, which makes the least direct gap 2.30 eV, as in HSE06. That is also its band gap.", "The transition across r²SCAN's least direct gap, at Γ, is forbidden or nearly so: its Kane energy 2|p|²/m is under 0.01 eV. The first transition at that point whose mean Kane energy is 1 eV or more lies 1.38 eV higher.", "The polarisations' onsets lie close together: their spread, from where one reaches 1 per μm to where all do, is 0.03 eV.", "Up to 9 eV, the mean ε₂, smoothed by 0.1 eV, has a peak of 7.1 at 6.1 eV.", "The mean index rises by 0.4224 from 656 to 486 nm, for an Abbe number of 4.1, which doesn't count, since the crystal absorbs at or near those wavelengths.", "Sunlight (AM1.5G) offers 9.0 mA/cm² above the band gap of 2.30 eV, of which a film 500 nm thick on a mirror, with no reflection at its front, absorbs 7.6. With only the radiative loss of a perfect absorber with that gap, a film's efficiency would be 14.0%.", "The remaining notes are on the crystal's structure and ground state.", "Learned potentials relaxed some other structures of this formula and put them higher, and DFT didn't calculate them, so one may still be lower."]}, "run_times": {"this_property": ["HSE06 single point with band energies (64 atoms, 4 k-points, bands at 5 k-points): 62 s on 32 vCPUs (Intel Xeon).", "r²SCAN single point with independent-particle optics (64 atoms, 3×3×3 k-mesh, 659 bands, k·p interpolation between the k-points): 4.1 min on 16 vCPUs (Intel Xeon).", "r²SCAN single point with independent-particle optics (64 atoms, 3×3×3 k-mesh, 1 k-point for the optics, 261 empty bands): 75 s on 16 vCPUs (Intel Xeon).", "Together these used 2.0 vCPU-hours."]}}